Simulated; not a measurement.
{"formula": "HfNb3C4", "space_group": "Pm-3m", "property": "electric field gradients and quadrupole couplings", "method": {"name": "r²SCAN", "program": "dft", "known_error": "In our tests on 74 crystals, 83 quadrupole couplings of various elements lay typically 10% from the measured ones, and within 25% four times in five, though small ones can be far off."}, "notes": ["The gradients are for atoms at rest. Vzz is the tensor's principal value of largest size. A coupling is the size of eQVzz/h, for the isotope's tabulated quadrupole moment Q (Stone, IAEA, INDC(NDS)-0833, 2021). A site's number counts its element's sites in the structure's order.", "Spin–orbit coupling is left out, which can move the gradients at and beside Hf. In our tests it moved some heavy elements' by next to nothing, and Bi's in Bi₂Se₃ by over half."], "caution": "Some of these results are doubtful; see the notes after them.", "structure": {"cell": {"a": 4.518}, "sites": [["Hf", "1a", 0, 0, 0], ["Nb", "3c", 0, 0.5, 0.5], ["C", "1b", 0.5, 0.5, 0.5], ["C", "3d", 0.5, 0, 0]], "relaxed_in": "r²SCAN", "starting_structure": "a calculated one from the Alexandria database"}, "values": {"sites": {"Hf": {"Vzz_1e21_V_per_m2": 0.0}, "Nb": {"Vzz_1e21_V_per_m2": 2.18, "asymmetry": 0.0, "Vzz_axis": "along ⟨100⟩ (towards a neighbouring C)", "isotope": "93Nb", "quadrupole_coupling_size_MHz": 16.9, "highest_NQR_line_MHz": 2.81}, "C1": {"Vzz_1e21_V_per_m2": 0.0}, "C2": {"Vzz_1e21_V_per_m2": -0.12, "asymmetry": 0.0}}}, "ground_state": {"method": "r²SCAN", "program": "dft", "energy_above_hull_meV_per_atom": 12, "magnetic_order": "none"}, "notes_on_the_results": {"notes": ["At Nb, a coarser mesh of k-points changes the gradient by 5%.", "Among the atoms of Nb, Vzz lies along 3 different directions.", "By Löwdin's projections, Nb's d orbitals hold 3.88 electrons, and dxy + dx²−y² − (dxz + dyz)/2 − dz² is +0.02, with z along the axis of Vzz. These counts move charge from anions to cations, so they compare only between sites with like neighbours, and to about 0.03 electron. A positive imbalance makes Vzz more positive, but uneven p orbitals, which aren't counted, often outweigh it.", "At C2, a coarser mesh of k-points may change the gradient by up to a quarter, or by 0.04 × 10²¹ V/m² where it is small."]}, "run_times": {"this_property": ["r²SCAN single point with electric field gradients, 2 runs (8 atoms): 9 s (2,048 k-points) and 15 s (4,394 k-points) on 4 vCPUs (AMD EPYC).", "r²SCAN single point (8 atoms, 11×11×11 k-mesh): 8 s on 4 vCPUs (AMD EPYC).", "Together these used 2.1 vCPU-minutes."]}}